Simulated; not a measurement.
{"series": "A free film of a compound in the phase polar orthorhombic (Pca2₁) with (001) faces, 3 layers of cations thick, in a 1×2 cell, at its crystal's own lattice, with 1 × (O²⁻ added on the polarisation's positive face and O²⁻ taken off on its negative one) in the cell", "what_changes": "the compound", "about": "These values are gathered from the members' own records, and the series may have further members that aren't given here. A pair of members is compared in the methods that have both. The methods disagree on it if two put it in opposite orders, each by more than any stated margin, and it's otherwise too close to tell if one is within that margin. Signs are counted likewise. A percentage is null where the mean size is within the margin. Agreement between methods doesn't show that they're right.", "quantities": [{"quantity": "the mean surface energy of its two faces, in J/m²", "methods_and_checks": ["Single points, in VASP unless another code is named, on r²SCAN+rVV10 structures that the learned potential PET-MAD searched, at 0 K with static nuclei. One-shot HSE06 is HSE06's energy and levels on r²SCAN+rVV10's orbitals, without self-consistency. It hasn't been checked against measurements. A search with twice the effort, from another seed, found a lower form, by over 0.02 J/m², in 3 of 34 films with an ending or moved ions that keep their phase. The largest gain was 0.09 J/m², or 8% of their mean surface energy. The records give the forms so found, but a film with no such start may have missed as much."], "members": [{"member": "HfO2", "note": "A film that we count as having left this phase is 0.51 J/m² lower in r²SCAN+rVV10. Any faces with which it leaves its phase are passed over, so its faces needn't be those that it has at other thicknesses. The bare film that its change counts from is only metastable, 0.84 J/m² over one that has left the phase, in r²SCAN+rVV10.", "r²SCAN+rVV10": 2.376, "r²SCAN": 2.11, "PBEsol": 1.975, "LDA": 2.237, "one-shot HSE06": 1.946, "HSE06": 1.941}, {"member": "ZrO2", "note": "A film that we count as having left this phase is 0.46 J/m² lower in r²SCAN+rVV10. Any faces with which it leaves its phase are passed over, so its faces needn't be those that it has at other thicknesses. The bare film that its change counts from is only metastable, 0.75 J/m² over one that has left the phase, in r²SCAN+rVV10.", "r²SCAN+rVV10": 2.129, "r²SCAN": 1.884, "PBEsol": 1.765, "LDA": 2.03, "one-shot HSE06": 1.755, "HSE06": 1.752}, {"member": "Hf0.5Zr0.5O2", "note": "A film that we count as having left this phase is 0.49 J/m² lower in r²SCAN+rVV10. Any faces with which it leaves its phase are passed over, so its faces needn't be those that it has at other thicknesses. The bare film that its change counts from is only metastable, 0.79 J/m² over one that has left the phase, in r²SCAN+rVV10.", "r²SCAN+rVV10": 2.248, "r²SCAN": 1.992, "PBEsol": 1.868, "LDA": 2.132, "one-shot HSE06": 1.848, "HSE06": 1.843}], "agreement": {"margin": 0.02, "all methods": {"on_each_member's_sign": {"agree": 3, "disagree": 0}, "on_each_pair's_order": {"agree": 3, "disagree": 0}}, "r²SCAN against r²SCAN+rVV10": {"on_each_member's_sign": {"agree": 3, "disagree": 0}, "on_each_pair's_order": {"agree": 3, "disagree": 0}, "mean_difference": -0.256, "mean_absolute_difference_as_percent_of_the_mean_size": 11.4, "mean_absolute_difference_in_changes_between_members_as_percent_of_their_mean_size": 8.5}, "PBEsol against r²SCAN+rVV10": {"on_each_member's_sign": {"agree": 3, "disagree": 0}, "on_each_pair's_order": {"agree": 3, "disagree": 0}, "mean_difference": -0.382, "mean_absolute_difference_as_percent_of_the_mean_size": 17.0, "mean_absolute_difference_in_changes_between_members_as_percent_of_their_mean_size": 15.0}, "LDA against r²SCAN+rVV10": {"on_each_member's_sign": {"agree": 3, "disagree": 0}, "on_each_pair's_order": {"agree": 3, "disagree": 0}, "mean_difference": -0.118, "mean_absolute_difference_as_percent_of_the_mean_size": 5.2, "mean_absolute_difference_in_changes_between_members_as_percent_of_their_mean_size": 16.2}, "one-shot HSE06 against r²SCAN+rVV10": {"on_each_member's_sign": {"agree": 3, "disagree": 0}, "on_each_pair's_order": {"agree": 3, "disagree": 0}, "mean_difference": -0.401, "mean_absolute_difference_as_percent_of_the_mean_size": 17.8, "mean_absolute_difference_in_changes_between_members_as_percent_of_their_mean_size": 22.7}, "HSE06 against r²SCAN+rVV10": {"on_each_member's_sign": {"agree": 3, "disagree": 0}, "on_each_pair's_order": {"agree": 3, "disagree": 0}, "mean_difference": -0.406, "mean_absolute_difference_as_percent_of_the_mean_size": 18.0, "mean_absolute_difference_in_changes_between_members_as_percent_of_their_mean_size": 23.5}}}, {"quantity": "the film's energy over the compound's usual crystal, in meV per cation", "methods_and_checks": ["Single points, in VASP unless another code is named, on r²SCAN+rVV10 structures that the learned potential PET-MAD searched, at 0 K with static nuclei. One-shot HSE06 is HSE06's energy and levels on r²SCAN+rVV10's orbitals, without self-consistency. It hasn't been checked against measurements. A search with twice the effort, from another seed, found a lower form, by over 0.02 J/m², in 3 of 34 films with an ending or moved ions that keep their phase. The largest gain was 0.09 J/m², or 8% of their mean surface energy. The records give the forms so found, but a film with no such start may have missed as much."], "members": [{"member": "HfO2", "note": "A film that we count as having left this phase is 0.51 J/m² lower in r²SCAN+rVV10. Any faces with which it leaves its phase are passed over, so its faces needn't be those that it has at other thicknesses. The bare film that its change counts from is only metastable, 0.84 J/m² over one that has left the phase, in r²SCAN+rVV10.", "r²SCAN+rVV10": 1339.9, "r²SCAN": 1211.7, "PBEsol": 1136.7, "LDA": 1267.9, "one-shot HSE06": 1132.7, "HSE06": 1130.4}, {"member": "ZrO2", "note": "A film that we count as having left this phase is 0.46 J/m² lower in r²SCAN+rVV10. Any faces with which it leaves its phase are passed over, so its faces needn't be those that it has at other thicknesses. The bare film that its change counts from is only metastable, 0.75 J/m² over one that has left the phase, in r²SCAN+rVV10.", "r²SCAN+rVV10": 1217.0, "r²SCAN": 1096.4, "PBEsol": 1032.3, "LDA": 1167.7, "one-shot HSE06": 1036.9, "HSE06": 1035.8}, {"member": "Hf0.5Zr0.5O2", "note": "A film that we count as having left this phase is 0.49 J/m² lower in r²SCAN+rVV10. Any faces with which it leaves its phase are passed over, so its faces needn't be those that it has at other thicknesses. The bare film that its change counts from is only metastable, 0.79 J/m² over one that has left the phase, in r²SCAN+rVV10.", "r²SCAN+rVV10": 1276.0, "r²SCAN": 1151.5, "PBEsol": 1083.3, "LDA": 1217.1, "one-shot HSE06": 1083.3, "HSE06": 1081.3}], "agreement": {"margin": 3.0, "all methods": {"on_each_member's_sign": {"agree": 3, "disagree": 0}, "on_each_pair's_order": {"agree": 3, "disagree": 0}}, "r²SCAN against r²SCAN+rVV10": {"on_each_member's_sign": {"agree": 3, "disagree": 0}, "on_each_pair's_order": {"agree": 3, "disagree": 0}, "mean_difference": -124.0, "mean_absolute_difference_as_percent_of_the_mean_size": 9.7, "mean_absolute_difference_in_changes_between_members_as_percent_of_their_mean_size": 6.2}, "PBEsol against r²SCAN+rVV10": {"on_each_member's_sign": {"agree": 3, "disagree": 0}, "on_each_pair's_order": {"agree": 3, "disagree": 0}, "mean_difference": -194.0, "mean_absolute_difference_as_percent_of_the_mean_size": 15.1, "mean_absolute_difference_in_changes_between_members_as_percent_of_their_mean_size": 15.1}, "LDA against r²SCAN+rVV10": {"on_each_member's_sign": {"agree": 3, "disagree": 0}, "on_each_pair's_order": {"agree": 3, "disagree": 0}, "mean_difference": -60.1, "mean_absolute_difference_as_percent_of_the_mean_size": 4.7, "mean_absolute_difference_in_changes_between_members_as_percent_of_their_mean_size": 18.5}, "one-shot HSE06 against r²SCAN+rVV10": {"on_each_member's_sign": {"agree": 3, "disagree": 0}, "on_each_pair's_order": {"agree": 3, "disagree": 0}, "mean_difference": -193.0, "mean_absolute_difference_as_percent_of_the_mean_size": 15.1, "mean_absolute_difference_in_changes_between_members_as_percent_of_their_mean_size": 22.1}, "HSE06 against r²SCAN+rVV10": {"on_each_member's_sign": {"agree": 3, "disagree": 0}, "on_each_pair's_order": {"agree": 3, "disagree": 0}, "mean_difference": -195.0, "mean_absolute_difference_as_percent_of_the_mean_size": 15.3, "mean_absolute_difference_in_changes_between_members_as_percent_of_their_mean_size": 23.0}}}, {"quantity": "the film's gap, in eV", "methods_and_checks": ["Single points, in VASP unless another code is named, on r²SCAN+rVV10 structures that the learned potential PET-MAD searched, at 0 K with static nuclei. One-shot HSE06 is HSE06's energy and levels on r²SCAN+rVV10's orbitals, without self-consistency. The crystals' ionisation energies in HSE06, one-shot or self-consistent, against 9 from photoemission on oxides and GaN: 7% off on average (our mark is 10%), and 3 are too large in size; the changes between them are 71% off (mark 50%), and 24 of 27 go the right way. This missed our marks. A search with twice the effort, from another seed, found a lower form, by over 0.02 J/m², in 3 of 34 films with an ending or moved ions that keep their phase. The largest gain was 0.09 J/m², or 8% of their mean surface energy. The records give the forms so found, but a film with no such start may have missed as much. One-shot gaps are wider than self-consistent ones by 10% in TiO2, 32% in CeO2, and within 5% of them in our other compounds that had both."], "members": [{"member": "HfO2", "note": "A film that we count as having left this phase is 0.51 J/m² lower in r²SCAN+rVV10. Any faces with which it leaves its phase are passed over, so its faces needn't be those that it has at other thicknesses. The bare film that its change counts from is only metastable, 0.84 J/m² over one that has left the phase, in r²SCAN+rVV10.", "r²SCAN+rVV10": 3.66, "one-shot HSE06": 4.88, "HSE06": 4.74}, {"member": "ZrO2", "note": "A film that we count as having left this phase is 0.46 J/m² lower in r²SCAN+rVV10. Any faces with which it leaves its phase are passed over, so its faces needn't be those that it has at other thicknesses. The bare film that its change counts from is only metastable, 0.75 J/m² over one that has left the phase, in r²SCAN+rVV10.", "r²SCAN+rVV10": 3.36, "one-shot HSE06": 4.56, "HSE06": 4.45}, {"member": "Hf0.5Zr0.5O2", "note": "A film that we count as having left this phase is 0.49 J/m² lower in r²SCAN+rVV10. Any faces with which it leaves its phase are passed over, so its faces needn't be those that it has at other thicknesses. The bare film that its change counts from is only metastable, 0.79 J/m² over one that has left the phase, in r²SCAN+rVV10.", "r²SCAN+rVV10": 3.34, "one-shot HSE06": 4.55, "HSE06": 4.41}], "agreement": {"margin": 0.05, "all methods": {"on_each_member's_sign": {"agree": 3, "disagree": 0}, "on_each_pair's_order": {"agree": 2, "disagree": 0, "too_close_to_tell": 1}}, "one-shot HSE06 against r²SCAN+rVV10": {"on_each_member's_sign": {"agree": 3, "disagree": 0}, "on_each_pair's_order": {"agree": 2, "disagree": 0, "too_close_to_tell": 1}, "mean_difference": 1.21, "mean_absolute_difference_as_percent_of_the_mean_size": 35.0, "mean_absolute_difference_in_changes_between_members_as_percent_of_their_mean_size": 6.2}, "HSE06 against r²SCAN+rVV10": {"on_each_member's_sign": {"agree": 3, "disagree": 0}, "on_each_pair's_order": {"agree": 2, "disagree": 0, "too_close_to_tell": 1}, "mean_difference": 1.08, "mean_absolute_difference_as_percent_of_the_mean_size": 31.3, "mean_absolute_difference_in_changes_between_members_as_percent_of_their_mean_size": 6.2}}}, {"quantity": "the crystal's ionisation energy through the film's faces, as their mean, in eV", "methods_and_checks": ["Single points, in VASP unless another code is named, on r²SCAN+rVV10 structures that the learned potential PET-MAD searched, at 0 K with static nuclei. One-shot HSE06 is HSE06's energy and levels on r²SCAN+rVV10's orbitals, without self-consistency. The crystals' ionisation energies in HSE06, one-shot or self-consistent, against 9 from photoemission on oxides and GaN: 7% off on average (our mark is 10%), and 3 are too large in size; the changes between them are 71% off (mark 50%), and 24 of 27 go the right way. This missed our marks. A search with twice the effort, from another seed, found a lower form, by over 0.02 J/m², in 3 of 34 films with an ending or moved ions that keep their phase. The largest gain was 0.09 J/m², or 8% of their mean surface energy. The records give the forms so found, but a film with no such start may have missed as much. One-shot gaps are wider than self-consistent ones by 10% in TiO2, 32% in CeO2, and within 5% of them in our other compounds that had both."], "members": [{"member": "HfO2", "note": "A film that we count as having left this phase is 0.51 J/m² lower in r²SCAN+rVV10. Any faces with which it leaves its phase are passed over, so its faces needn't be those that it has at other thicknesses. The bare film that its change counts from is only metastable, 0.84 J/m² over one that has left the phase, in r²SCAN+rVV10.", "r²SCAN+rVV10": 8.27, "one-shot HSE06": 9.02, "HSE06": 9.04}, {"member": "ZrO2", "note": "A film that we count as having left this phase is 0.46 J/m² lower in r²SCAN+rVV10. Any faces with which it leaves its phase are passed over, so its faces needn't be those that it has at other thicknesses. The bare film that its change counts from is only metastable, 0.75 J/m² over one that has left the phase, in r²SCAN+rVV10.", "r²SCAN+rVV10": 7.98, "one-shot HSE06": 8.73, "HSE06": 8.76}, {"member": "Hf0.5Zr0.5O2", "note": "A film that we count as having left this phase is 0.49 J/m² lower in r²SCAN+rVV10. Any faces with which it leaves its phase are passed over, so its faces needn't be those that it has at other thicknesses. The bare film that its change counts from is only metastable, 0.79 J/m² over one that has left the phase, in r²SCAN+rVV10.", "r²SCAN+rVV10": 8.13, "one-shot HSE06": 8.88, "HSE06": 8.9}], "agreement": {"margin": 0.05, "all methods": {"on_each_member's_sign": {"agree": 3, "disagree": 0}, "on_each_pair's_order": {"agree": 3, "disagree": 0}}, "one-shot HSE06 against r²SCAN+rVV10": {"on_each_member's_sign": {"agree": 3, "disagree": 0}, "on_each_pair's_order": {"agree": 3, "disagree": 0}, "mean_difference": 0.75, "mean_absolute_difference_as_percent_of_the_mean_size": 9.2, "mean_absolute_difference_in_changes_between_members_as_percent_of_their_mean_size": 0.0}, "HSE06 against r²SCAN+rVV10": {"on_each_member's_sign": {"agree": 3, "disagree": 0}, "on_each_pair's_order": {"agree": 3, "disagree": 0}, "mean_difference": 0.773, "mean_absolute_difference_as_percent_of_the_mean_size": 9.5, "mean_absolute_difference_in_changes_between_members_as_percent_of_their_mean_size": 3.4}}}, {"quantity": "the energy of the change from the bare film, in eV for each pair of charges", "methods_and_checks": ["Single points, in VASP unless another code is named, on r²SCAN+rVV10 structures that the learned potential PET-MAD searched, at 0 K with static nuclei. One-shot HSE06 is HSE06's energy and levels on r²SCAN+rVV10's orbitals, without self-consistency. It hasn't been checked against measurements. A search with twice the effort, from another seed, found a lower form, by over 0.02 J/m², in 3 of 34 films with an ending or moved ions that keep their phase. The largest gain was 0.09 J/m², or 8% of their mean surface energy. The records give the forms so found, but a film with no such start may have missed as much."], "members": [{"member": "HfO2", "note": "A film that we count as having left this phase is 0.51 J/m² lower in r²SCAN+rVV10. Any faces with which it leaves its phase are passed over, so its faces needn't be those that it has at other thicknesses. The bare film that its change counts from is only metastable, 0.84 J/m² over one that has left the phase, in r²SCAN+rVV10.", "r²SCAN+rVV10": -2.078, "r²SCAN": -2.145, "PBEsol": -2.163, "LDA": -2.053, "one-shot HSE06": -2.159, "HSE06": -2.149}, {"member": "ZrO2", "note": "A film that we count as having left this phase is 0.46 J/m² lower in r²SCAN+rVV10. Any faces with which it leaves its phase are passed over, so its faces needn't be those that it has at other thicknesses. The bare film that its change counts from is only metastable, 0.75 J/m² over one that has left the phase, in r²SCAN+rVV10.", "r²SCAN+rVV10": -1.973, "r²SCAN": -2.037, "PBEsol": -2.047, "LDA": -1.907, "one-shot HSE06": -2.072, "HSE06": -2.087}, {"member": "Hf0.5Zr0.5O2", "note": "A film that we count as having left this phase is 0.49 J/m² lower in r²SCAN+rVV10. Any faces with which it leaves its phase are passed over, so its faces needn't be those that it has at other thicknesses. The bare film that its change counts from is only metastable, 0.79 J/m² over one that has left the phase, in r²SCAN+rVV10.", "r²SCAN+rVV10": -1.963, "r²SCAN": -2.027, "PBEsol": -2.048, "LDA": -1.927, "one-shot HSE06": -2.053, "HSE06": -2.06}], "agreement": {"margin": 0.03, "all methods": {"on_each_member's_sign": {"agree": 3, "disagree": 0}, "on_each_pair's_order": {"agree": 2, "disagree": 0, "too_close_to_tell": 1}}, "r²SCAN against r²SCAN+rVV10": {"on_each_member's_sign": {"agree": 3, "disagree": 0}, "on_each_pair's_order": {"agree": 2, "disagree": 0, "too_close_to_tell": 1}, "mean_difference": -0.065, "mean_absolute_difference_as_percent_of_the_mean_size": 3.2, "mean_absolute_difference_in_changes_between_members_as_percent_of_their_mean_size": 2.6}, "PBEsol against r²SCAN+rVV10": {"on_each_member's_sign": {"agree": 3, "disagree": 0}, "on_each_pair's_order": {"agree": 2, "disagree": 0, "too_close_to_tell": 1}, "mean_difference": -0.0813, "mean_absolute_difference_as_percent_of_the_mean_size": 4.1, "mean_absolute_difference_in_changes_between_members_as_percent_of_their_mean_size": 9.6}, "LDA against r²SCAN+rVV10": {"on_each_member's_sign": {"agree": 3, "disagree": 0}, "on_each_pair's_order": {"agree": 2, "disagree": 0, "too_close_to_tell": 1}, "mean_difference": 0.0423, "mean_absolute_difference_as_percent_of_the_mean_size": 2.1, "mean_absolute_difference_in_changes_between_members_as_percent_of_their_mean_size": 35.7}, "one-shot HSE06 against r²SCAN+rVV10": {"on_each_member's_sign": {"agree": 3, "disagree": 0}, "on_each_pair's_order": {"agree": 2, "disagree": 0, "too_close_to_tell": 1}, "mean_difference": -0.09, "mean_absolute_difference_as_percent_of_the_mean_size": 4.5, "mean_absolute_difference_in_changes_between_members_as_percent_of_their_mean_size": 15.7}, "HSE06 against r²SCAN+rVV10": {"on_each_member's_sign": {"agree": 3, "disagree": 0}, "on_each_pair's_order": {"agree": 2, "disagree": 0, "too_close_to_tell": 1}, "mean_difference": -0.094, "mean_absolute_difference_as_percent_of_the_mean_size": 4.7, "mean_absolute_difference_in_changes_between_members_as_percent_of_their_mean_size": 37.4}}}, {"quantity": "the mean surface stress, in N/m", "methods_and_checks": ["Single points, in VASP unless another code is named, on r²SCAN+rVV10 structures that the learned potential PET-MAD searched, at 0 K with static nuclei. One-shot HSE06 is HSE06's energy and levels on r²SCAN+rVV10's orbitals, without self-consistency. It hasn't been checked against measurements. A search with twice the effort, from another seed, found a lower form, by over 0.02 J/m², in 3 of 34 films with an ending or moved ions that keep their phase. The largest gain was 0.09 J/m², or 8% of their mean surface energy. The records give the forms so found, but a film with no such start may have missed as much."], "members": [{"member": "HfO2", "note": "A film that we count as having left this phase is 0.51 J/m² lower in r²SCAN+rVV10. Any faces with which it leaves its phase are passed over, so its faces needn't be those that it has at other thicknesses. The bare film that its change counts from is only metastable, 0.84 J/m² over one that has left the phase, in r²SCAN+rVV10.", "r²SCAN+rVV10": 0.22}, {"member": "ZrO2", "note": "A film that we count as having left this phase is 0.46 J/m² lower in r²SCAN+rVV10. Any faces with which it leaves its phase are passed over, so its faces needn't be those that it has at other thicknesses. The bare film that its change counts from is only metastable, 0.75 J/m² over one that has left the phase, in r²SCAN+rVV10.", "r²SCAN+rVV10": 0.25}, {"member": "Hf0.5Zr0.5O2", "note": "A film that we count as having left this phase is 0.49 J/m² lower in r²SCAN+rVV10. Any faces with which it leaves its phase are passed over, so its faces needn't be those that it has at other thicknesses. The bare film that its change counts from is only metastable, 0.79 J/m² over one that has left the phase, in r²SCAN+rVV10.", "r²SCAN+rVV10": 0.34}]}, {"quantity": "the vacuum's level beside the polarisation's negative face, over that beside its positive one, in eV", "methods_and_checks": ["Single points, in VASP unless another code is named, on r²SCAN+rVV10 structures that the learned potential PET-MAD searched, at 0 K with static nuclei. One-shot HSE06 is HSE06's energy and levels on r²SCAN+rVV10's orbitals, without self-consistency. It hasn't been checked against measurements. A search with twice the effort, from another seed, found a lower form, by over 0.02 J/m², in 3 of 34 films with an ending or moved ions that keep their phase. The largest gain was 0.09 J/m², or 8% of their mean surface energy. The records give the forms so found, but a film with no such start may have missed as much."], "members": [{"member": "HfO2", "note": "A film that we count as having left this phase is 0.51 J/m² lower in r²SCAN+rVV10. Any faces with which it leaves its phase are passed over, so its faces needn't be those that it has at other thicknesses. The bare film that its change counts from is only metastable, 0.84 J/m² over one that has left the phase, in r²SCAN+rVV10.", "r²SCAN+rVV10": -0.76, "r²SCAN": -0.77, "PBEsol": -0.71, "LDA": -0.69}, {"member": "ZrO2", "note": "A film that we count as having left this phase is 0.46 J/m² lower in r²SCAN+rVV10. Any faces with which it leaves its phase are passed over, so its faces needn't be those that it has at other thicknesses. The bare film that its change counts from is only metastable, 0.75 J/m² over one that has left the phase, in r²SCAN+rVV10.", "r²SCAN+rVV10": -0.68, "r²SCAN": -0.69, "PBEsol": -0.63, "LDA": -0.63}, {"member": "Hf0.5Zr0.5O2", "note": "A film that we count as having left this phase is 0.49 J/m² lower in r²SCAN+rVV10. Any faces with which it leaves its phase are passed over, so its faces needn't be those that it has at other thicknesses. The bare film that its change counts from is only metastable, 0.79 J/m² over one that has left the phase, in r²SCAN+rVV10.", "r²SCAN+rVV10": -0.75, "r²SCAN": -0.76, "PBEsol": -0.69, "LDA": -0.68}], "agreement": {"margin": 0.05, "all methods": {"on_each_member's_sign": {"agree": 3, "disagree": 0}, "on_each_pair's_order": {"agree": 1, "disagree": 0, "too_close_to_tell": 2}}, "r²SCAN against r²SCAN+rVV10": {"on_each_member's_sign": {"agree": 3, "disagree": 0}, "on_each_pair's_order": {"agree": 2, "disagree": 0, "too_close_to_tell": 1}, "mean_difference": -0.01, "mean_absolute_difference_as_percent_of_the_mean_size": 1.4, "mean_absolute_difference_in_changes_between_members_as_percent_of_their_mean_size": 0.0}, "PBEsol against r²SCAN+rVV10": {"on_each_member's_sign": {"agree": 3, "disagree": 0}, "on_each_pair's_order": {"agree": 2, "disagree": 0, "too_close_to_tell": 1}, "mean_difference": 0.0533, "mean_absolute_difference_as_percent_of_the_mean_size": 7.3, "mean_absolute_difference_in_changes_between_members_as_percent_of_their_mean_size": 12.5}, "LDA against r²SCAN+rVV10": {"on_each_member's_sign": {"agree": 3, "disagree": 0}, "on_each_pair's_order": {"agree": 1, "disagree": 0, "too_close_to_tell": 2}, "mean_difference": 0.0633, "mean_absolute_difference_as_percent_of_the_mean_size": 8.7, "mean_absolute_difference_in_changes_between_members_as_percent_of_their_mean_size": 25.0}}}, {"quantity": "the polar shift in the film's middle, as a percentage of the crystal's", "methods_and_checks": ["Single points, in VASP unless another code is named, on r²SCAN+rVV10 structures that the learned potential PET-MAD searched, at 0 K with static nuclei. One-shot HSE06 is HSE06's energy and levels on r²SCAN+rVV10's orbitals, without self-consistency. It hasn't been checked against measurements. A search with twice the effort, from another seed, found a lower form, by over 0.02 J/m², in 3 of 34 films with an ending or moved ions that keep their phase. The largest gain was 0.09 J/m², or 8% of their mean surface energy. The records give the forms so found, but a film with no such start may have missed as much."], "members": [{"member": "HfO2", "note": "A film that we count as having left this phase is 0.51 J/m² lower in r²SCAN+rVV10. Any faces with which it leaves its phase are passed over, so its faces needn't be those that it has at other thicknesses. The bare film that its change counts from is only metastable, 0.84 J/m² over one that has left the phase, in r²SCAN+rVV10.", "r²SCAN+rVV10": 108.0}, {"member": "ZrO2", "note": "A film that we count as having left this phase is 0.46 J/m² lower in r²SCAN+rVV10. Any faces with which it leaves its phase are passed over, so its faces needn't be those that it has at other thicknesses. The bare film that its change counts from is only metastable, 0.75 J/m² over one that has left the phase, in r²SCAN+rVV10.", "r²SCAN+rVV10": 109.0}, {"member": "Hf0.5Zr0.5O2", "note": "A film that we count as having left this phase is 0.49 J/m² lower in r²SCAN+rVV10. Any faces with which it leaves its phase are passed over, so its faces needn't be those that it has at other thicknesses. The bare film that its change counts from is only metastable, 0.79 J/m² over one that has left the phase, in r²SCAN+rVV10.", "r²SCAN+rVV10": 108.0}]}]}